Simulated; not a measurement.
{"formula": "YNi2Si", "space_group": "Pnma", "property": "vacancy", "of": {"defect": "Y vacancy", "charge": 0}, "method": {"name": "r²SCAN supercell, relaxed in a fixed cell", "program": "dft", "known_error": "In 25 pure metals the vacancy's energy was 0.3 eV from the measured one on average and up to 1.1 eV off; no alloy or metallic compound was checked, and of magnetic compounds only two oxides, whose O vacancies were 0.3 and 0.9 eV too high."}, "notes": ["It is in a supercell of 64 atoms that repeats every 10.8 Å.", "In the compound the chemical potential of Y is at most its element's, and wherever it is lower, the vacancy costs less by as much."], "caution": "The crystal's structure or ground state is in some doubt; see the notes after the results.", "values": {"formation_energy_with_its_atom_put_in_its_element_eV": 3.43, "the_same_with_no_atom_moved_eV": 3.81, "element_as": "hcp Y (space group P6_3/mmc, ferromagnetic in r²SCAN, unlike the real metal; the moments lower that metal by about 40 meV per Y atom)", "change_of_net_moment_muB": 0.0}, "structure": {"cell": {"a": 7.042, "b": 6.312, "c": 5.413}, "sites": [["Y", "4c", 0.0319, 0.25, 0.1514], ["Ni", "8d", 0.1687, 0.058, 0.5894], ["Si", "4c", 0.3747, 0.25, 0.8484]], "relaxed_in": "r²SCAN", "starting_structure": "a calculated one from the Materials Cloud three-dimensional crystals database, as copied in the data set Massive Atomic Diversity"}, "ground_state": {"method": "r²SCAN", "program": "dft", "energy_above_hull_meV_per_atom": 1, "magnetic_order": "none"}, "notes_on_the_results": {"notes": ["Relaxing moves the nearest atoms: 8 Ni by between 0.13 Å inwards and 0.08 Å outwards; 3 Si by 0.12 Å inwards on average.", "A learned potential (PET-OMat) gave DFT its first guess, and found no other low minimum by pushing the atoms around this vacancy.", "The remaining notes are on the crystal's structure and ground state.", "Learned potentials relaxed some other structures of this formula and put them higher, and DFT didn't calculate them, so one may still be lower."]}, "run_times": {"this_property": ["The learned potential PET-OMat, relaxations of a supercell with a vacancy (63 atoms, 1 defect position): 24 s on 16 vCPUs (Intel Xeon).", "r²SCAN relaxation in a fixed cell, 2 runs (3×3×3 k-mesh, 4 steps): 57 s (64 atoms) and 69 s (63 atoms) on 16 vCPUs (AMD EPYC).", "r²SCAN single point, 5 runs: from 17 s (16 atoms, 576 k-points) to 2.5 min (63 atoms, 144 k-points) on 16 vCPUs (AMD EPYC), summing to 7.1 min.", "r²SCAN single point (16 atoms, 108 k-points): 14 s on 4 vCPUs (AMD EPYC).", "Together these used 2.6 vCPU-hours.", "Its runs, timed or not, include those on the perfect crystal, but not any shared ones behind its element's energy."]}}